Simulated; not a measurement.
{"series": "Wet etching by HCl, with 3 further water molecules: M(OH)F₂–OM(OH)₃", "what_changes": "the element M", "about": "These values are gathered from the members' own records, and the series may have further members that aren't given here. A pair of members is compared in the methods that have both. The methods disagree on it if two put it in opposite orders, each by more than any stated margin, and it's otherwise too close to tell if one is within that margin. Signs are counted likewise. A percentage is null where the mean size is within the margin. Agreement between methods doesn't show that they're right.", "quantities": [{"quantity": "the free-energy barrier at 25 °C, in kJ/mol, as the largest rise from the separate reactants, their complex or an intermediate", "methods_and_checks": ["Each cluster is a free molecule, whose name gives the bond that breaks after a dash, or as atoms 1 and 2 of its SMILES, and one step's rate isn't a film's etch rate. The functionals' values are def2-TZVPD single points by PySCF 2.15.1, in SMD water unless another continuum is named, on B3LYP-D4's structures, which a learned potential proposed, and with B3LYP-D4's vibrations. Any CCSD(T) is Psi4 1.11's DLPNO, with MP2's correction to the basis limit and ωB97M-V's solvation. The separate reactants are the cluster alone, and the etchant with its waters, each at 1 mol/L but for water, which is pure. Every method's barrier is along the path whose top is the lowest found by ωB97M-V, though it may start from a minimum beside that path, and every method's highest free energy is on that same path, which needn't be the lowest by the other methods. These calculations missed their check against measurements. ωB97M-V's barriers are 13 kJ/mol (17%) off on average for molecules in water, and order 49 of 53 clearly different pairs rightly, but its differences are about as far off as the measured ones are large. Against films' etch rates it's 27 kJ/mol (30%) off for Si, Ge and their compounds, and 44 (54%) too low for metals' oxides. It orders only 24 of 35 clear pairs of films rightly, and wrongly makes nitride faster than silica in dilute HF, and Ge slower than Si in H₂O₂.", "The etchant's parts start together, and the cost of bringing them together from a dilute bath is left out.", {"for": ["Sn(OH)F₂–OSn(OH)₃", "Ti(OH)F₂–OTi(OH)₃", "Zr(OH)F₂–OZr(OH)₃", "Hf(OH)F₂–OHf(OH)₃"], "about": "A metal starts with at most four neighbours here, fewer than it has in many solids, and so may react far more easily than its film. Its levels include its uptake of water, which is taken to be fast, so they aren't like for like with a nonmetal's. It can take up only the case's own few waters, which it shares with any second metal, so it may still have too few."}], "members": [{"member": "Ge(OH)F₂–OGe(OH)₃", "note": "Associative. Its zero leaves out the coming together of Cl⁻ and H₃O⁺ from a dilute bath, whose free energy is +22 kJ/mol by ωB97M-V at 1 mol/L, from three waters round each.", "ωB97M-V": 25.6, "PBE0-D3(BJ)": 31.5, "LC-ωPBE-D3(BJ)": 27.2}, {"member": "Sn(OH)F₂–OSn(OH)₃", "note": "Binding first. Its zero leaves out the coming together of Cl⁻ and H₃O⁺ from a dilute bath, whose free energy is +22 kJ/mol by ωB97M-V at 1 mol/L, from three waters round each.", "ωB97M-V": 57.0, "PBE0-D3(BJ)": 55.8, "LC-ωPBE-D3(BJ)": 60.4}, {"member": "Ti(OH)F₂–OTi(OH)₃", "note": "Binding first. Its zero leaves out the coming together of Cl⁻ and H₃O⁺ from a dilute bath, whose free energy is +22 kJ/mol by ωB97M-V at 1 mol/L, from three waters round each. Its record lists a doubt.", "ωB97M-V": 46.7, "PBE0-D3(BJ)": 52.5}, {"member": "Zr(OH)F₂–OZr(OH)₃", "note": "Binding first. Its zero leaves out the coming together of Cl⁻ and H₃O⁺ from a dilute bath, whose free energy is +22 kJ/mol by ωB97M-V at 1 mol/L, from three waters round each.", "ωB97M-V": 52.4, "PBE0-D3(BJ)": 46.5, "LC-ωPBE-D3(BJ)": 54.0}, {"member": "Hf(OH)F₂–OHf(OH)₃", "note": "Binding first. Its zero leaves out the coming together of Cl⁻ and H₃O⁺ from a dilute bath, whose free energy is +22 kJ/mol by ωB97M-V at 1 mol/L, from three waters round each.", "ωB97M-V": 67.8, "PBE0-D3(BJ)": 61.1, "LC-ωPBE-D3(BJ)": 68.1}]}, {"quantity": "the path's highest free energy above the separate reactants at 25 °C, in kJ/mol", "methods_and_checks": ["Each cluster is a free molecule, whose name gives the bond that breaks after a dash, or as atoms 1 and 2 of its SMILES, and one step's rate isn't a film's etch rate. The functionals' values are def2-TZVPD single points by PySCF 2.15.1, in SMD water unless another continuum is named, on B3LYP-D4's structures, which a learned potential proposed, and with B3LYP-D4's vibrations. Any CCSD(T) is Psi4 1.11's DLPNO, with MP2's correction to the basis limit and ωB97M-V's solvation. The separate reactants are the cluster alone, and the etchant with its waters, each at 1 mol/L but for water, which is pure. Every method's barrier is along the path whose top is the lowest found by ωB97M-V, though it may start from a minimum beside that path, and every method's highest free energy is on that same path, which needn't be the lowest by the other methods. These calculations missed their check against measurements. ωB97M-V's barriers are 13 kJ/mol (17%) off on average for molecules in water, and order 49 of 53 clearly different pairs rightly, but its differences are about as far off as the measured ones are large. Against films' etch rates it's 27 kJ/mol (30%) off for Si, Ge and their compounds, and 44 (54%) too low for metals' oxides. It orders only 24 of 35 clear pairs of films rightly, and wrongly makes nitride faster than silica in dilute HF, and Ge slower than Si in H₂O₂.", "The etchant's parts start together, and the cost of bringing them together from a dilute bath is left out.", {"for": ["Sn(OH)F₂–OSn(OH)₃", "Ti(OH)F₂–OTi(OH)₃", "Zr(OH)F₂–OZr(OH)₃", "Hf(OH)F₂–OHf(OH)₃"], "about": "A metal starts with at most four neighbours here, fewer than it has in many solids, and so may react far more easily than its film. Its levels include its uptake of water, which is taken to be fast, so they aren't like for like with a nonmetal's. It can take up only the case's own few waters, which it shares with any second metal, so it may still have too few."}], "members": [{"member": "Ge(OH)F₂–OGe(OH)₃", "ωB97M-V": 14.8, "PBE0-D3(BJ)": 19.2, "LC-ωPBE-D3(BJ)": 18.4}, {"member": "Sn(OH)F₂–OSn(OH)₃", "ωB97M-V": -102.3, "PBE0-D3(BJ)": -80.1, "LC-ωPBE-D3(BJ)": -95.4}, {"member": "Ti(OH)F₂–OTi(OH)₃", "ωB97M-V": -4.7, "PBE0-D3(BJ)": 21.0}, {"member": "Zr(OH)F₂–OZr(OH)₃", "ωB97M-V": -82.0, "PBE0-D3(BJ)": -52.7, "LC-ωPBE-D3(BJ)": -75.5}, {"member": "Hf(OH)F₂–OHf(OH)₃", "ωB97M-V": -95.6, "PBE0-D3(BJ)": -66.0, "LC-ωPBE-D3(BJ)": -90.8}]}, {"quantity": "the free energy of the whole reaction with the neutral reagent, between separate molecules with no explicit water at 25 °C, in kJ/mol", "methods_and_checks": ["Each cluster is a free molecule, whose name gives the bond that breaks after a dash, or as atoms 1 and 2 of its SMILES, and one step's rate isn't a film's etch rate. The functionals' values are def2-TZVPD single points by PySCF 2.15.1, in SMD water unless another continuum is named, on B3LYP-D4's structures, which a learned potential proposed, and with B3LYP-D4's vibrations. Any CCSD(T) is Psi4 1.11's DLPNO, with MP2's correction to the basis limit and ωB97M-V's solvation. The separate reactants are the cluster alone, and the etchant with its waters, each at 1 mol/L but for water, which is pure.", "Against eight measured equilibria, ωB97M-V's net reactions are 28 kJ/mol (109%) too favourable for the four in which HF replaces a borate's OH, and 6 (47%) off on average for the rest."], "members": [{"member": "Ge(OH)F₂–OGe(OH)₃", "ωB97M-V": -22.8, "PBE0-D3(BJ)": -26.9, "r²SCAN-D4": -23.9, "LC-ωPBE-D3(BJ)": -21.1, "CCSD(T)": -20.0, "ωB97M-V in C-PCM": -15.7}, {"member": "Sn(OH)F₂–OSn(OH)₃", "ωB97M-V": -59.6, "PBE0-D3(BJ)": -62.8, "r²SCAN-D4": -58.5, "LC-ωPBE-D3(BJ)": -56.6, "CCSD(T)": -54.7, "ωB97M-V in C-PCM": -54.6}, {"member": "Ti(OH)F₂–OTi(OH)₃", "ωB97M-V": -0.9, "PBE0-D3(BJ)": -2.9, "r²SCAN-D4": -2.7, "LC-ωPBE-D3(BJ)": 2.6, "CCSD(T)": 4.3, "ωB97M-V in C-PCM": 2.3}, {"member": "Zr(OH)F₂–OZr(OH)₃", "ωB97M-V": -19.2, "PBE0-D3(BJ)": -20.3, "r²SCAN-D4": -18.7, "LC-ωPBE-D3(BJ)": -17.4, "CCSD(T)": -13.9, "ωB97M-V in C-PCM": -22.7}, {"member": "Hf(OH)F₂–OHf(OH)₃", "ωB97M-V": -16.8, "PBE0-D3(BJ)": -18.8, "r²SCAN-D4": -16.6, "LC-ωPBE-D3(BJ)": -16.1, "CCSD(T)": -9.5, "ωB97M-V in C-PCM": -20.5}], "agreement": {"margin": 4.0, "all methods": {"on_each_member's_sign": {"agree": 4, "disagree": 0, "too_close_to_tell": 1}, "on_each_pair's_order": {"agree": 7, "disagree": 2, "too_close_to_tell": 1}}, "PBE0-D3(BJ) against ωB97M-V": {"on_each_member's_sign": {"agree": 4, "disagree": 0, "too_close_to_tell": 1}, "on_each_pair's_order": {"agree": 8, "disagree": 0, "too_close_to_tell": 2}, "mean_difference": -2.48, "mean_absolute_difference_as_percent_of_the_mean_size": 10.4, "mean_absolute_difference_in_changes_between_members_as_percent_of_their_mean_size": 5.8}, "r²SCAN-D4 against ωB97M-V": {"on_each_member's_sign": {"agree": 4, "disagree": 0, "too_close_to_tell": 1}, "on_each_pair's_order": {"agree": 8, "disagree": 0, "too_close_to_tell": 2}, "mean_difference": -0.22, "mean_absolute_difference_as_percent_of_the_mean_size": 3.9, "mean_absolute_difference_in_changes_between_members_as_percent_of_their_mean_size": 6.0}, "LC-ωPBE-D3(BJ) against ωB97M-V": {"on_each_member's_sign": {"agree": 4, "disagree": 0, "too_close_to_tell": 1}, "on_each_pair's_order": {"agree": 8, "disagree": 0, "too_close_to_tell": 2}, "mean_difference": 2.14, "mean_absolute_difference_as_percent_of_the_mean_size": 9.0, "mean_absolute_difference_in_changes_between_members_as_percent_of_their_mean_size": 5.6}, "CCSD(T) against ωB97M-V": {"on_each_member's_sign": {"agree": 4, "disagree": 0, "too_close_to_tell": 1}, "on_each_pair's_order": {"agree": 8, "disagree": 0, "too_close_to_tell": 2}, "mean_difference": 5.1, "mean_absolute_difference_as_percent_of_the_mean_size": 21.4, "mean_absolute_difference_in_changes_between_members_as_percent_of_their_mean_size": 7.6}, "ωB97M-V in C-PCM against ωB97M-V": {"on_each_member's_sign": {"agree": 4, "disagree": 0, "too_close_to_tell": 1}, "on_each_pair's_order": {"agree": 7, "disagree": 1, "too_close_to_tell": 2}, "mean_difference": 1.62, "mean_absolute_difference_as_percent_of_the_mean_size": 18.9, "mean_absolute_difference_in_changes_between_members_as_percent_of_their_mean_size": 24.4}}}]}